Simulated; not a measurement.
{"material": "Pm-3m TiRu(111) on P6₃/mmc La(0001)", "family": "joints between two conductors", "design": {"substrate": "La", "film": "TiRu", "fit": 1}, "method": "One abrupt interface between two stoichiometric slabs in vacuum, at 0 K, with the film strained to the substrate. Indices are on the axes of each space group's standard setting. Each crystal was relaxed beforehand in r²SCAN+rVV10 in VASP. The learned potential PET-MAD ranked its faces and endings, and with D3 chose the arrangement, and but for magnetic metals and some other magnets set the film's thinning and inner displacements and each slab's far face, which DFT holds as they are. r²SCAN+rVV10 in our DFT code (PAW, 480 eV, dipole correction) relaxed up to 6 Å on each side of the interface, and the same atoms of each slab alone, for up to three pairs of endings. The values are those of the pair with the highest work of separation less the cost of its two cuts, which is the potential's less what the bare slabs gain in DFT.", "check_against_measurements": {"summary": "The works were compared with published values for 30 pairs. The 6 pairs of solid elements, whose values rest on estimated surface energies, were 0.27 J/m² off (root mean square), but the 24 of a metal on a carbide, nitride or boride, mostly measured as liquid drops and then raised by 28% (the median by which the solid metals' calculated surface energies exceed their liquids' measured surface tensions), were 1.3 J/m² too high on average, and their differences hardly beat predicting none (1.15 against 1.26 J/m²). The work functions of 41 faces, nearly all of elements, were 0.31 eV off, and 0.11 eV too low on average. Works between other compounds, and the distance, are unchecked. About a fifth of the library was added after this comparison: most of its magnets, ordered alloys and semimetals, every crystal of over 24 atoms, and those with Pr, Nd or a noble gas.", "properties": {"work of separation": {"bar": "missed, with an error in a change of 1.18 J/m², against a bar of 0.45 and 1.44 for predicting no change", "least_change_taken_as_resolved": "1.45 J/m²"}, "contact potential": {"bar": "missed, with an error in a change of 0.41 eV, against a bar of 0.30 and 0.82 for predicting no change", "least_change_taken_as_resolved": "0.45 eV"}}}, "warnings": ["Nothing tests how far the two crystals would react in time, or whether this interface could be grown. Other faces, endings or oxygen contents can give very different values."], "substrate": {"formula": "La", "space_group": "P6_3/mmc", "lattice_lengths_A": [3.75, 3.75, 11.956], "face": "(0001)", "cells_in_the_ending": 1, "outer_planes_before_relaxing": "La, La at 3.0 Å", "bare_work_function_eV": 3.35}, "film": {"formula": "TiRu", "space_group": "Pm-3m", "lattice_lengths_A": [3.064, 3.064, 3.064], "face": "(111)", "cells_in_the_ending": 1, "outer_planes_before_relaxing": "Ru, Ti at 0.9 Å, Ru at 1.8 Å, Ti at 2.7 Å", "on_the_relaxed_bare_face": "each element's outermost atom lies at a depth of 0.0 Å for Ru and 0.7 Å for Ti", "note": "The lattice lengths are the unstrained crystal's, and the bare levels the strained film's.", "bare_work_function_eV": 4.23}, "fit": "3 cells of TiRu(111) on 4 of La(0001), with [11-2] along [11-20], in 48.7 Å² and 58 atoms; the film is strained by −0.1% and −0.1% in the plane and +0.2% along its normal", "values": {"work_of_separation_J_per_m2": 3.81, "shortest_distance_across_A": 2.51, "contact_potential_eV": 0.88}, "standard_errors": {}, "definitions": {"work_of_separation_J_per_m2": "The energy to part the interface into two relaxed slabs, with the film still strained.", "shortest_distance_across_A": "The shortest distance between an atom of the substrate and one of the film.", "contact_potential_eV": "The film's work function less the substrate's, on the bare faces that join."}, "search": ["the learned potential PET-MAD, with D3's dispersion, relaxed 32 placings of 2 pairs of endings, and has a work of separation of 3.94 J/m² for this one", "La ends, before relaxing and in one cell of its face, in La, La at 3.0 Å", "TiRu ends, before relaxing and in one cell of its face, in Ru, Ti at 0.9 Å, Ru at 1.8 Å, Ti at 2.7 Å"], "other_endings": ["in the same DFT with TiRu ending in Ti, Ru at 0.9 Å, Ti at 1.8 Å, Ru at 2.7 Å, which ranks 1.36 J/m² behind: contact potential +0.15 eV and work of separation 2.45 J/m², with a bare work function of 3.50 eV for TiRu and Ti–La nearest across (its joined cell's furthest atom, of La, moved 0.77 Å)"], "bonding": "shortest distance across 2.51 Å (Ru–La, the film's atom first); contacts within 1.17 times their covalent radii and 0.7 Å of both atoms' shortest: Ru–La 6.2 per nm² at 2.51–2.54 Å, Ti–La 2.1 per nm² at 3.23 Å", "structure": {"cell_A": [[7.501, 0.0, 0.0], [-3.75, 6.496, 0.0], [0.0, 0.0, 35.84]], "symbols": "La La La La La La La La La La La La La La La La Ti Ru Ti Ru Ti Ru Ti Ru Ti Ru Ti Ru Ti Ru Ti Ru Ti Ru Ti Ru Ti Ru Ti Ru Ti Ru Ti Ru Ti Ru Ti Ru Ti Ru Ti Ru Ti Ru Ti Ru Ti Ru", "substrate_atoms": 16, "positions_from_the_learned_potential_A": [[0.0, 2.16, 6.97], [-3.74, 6.48, 9.74], [1.69, 1.11, 12.71], [7.2, 0.29, 15.06], [-1.87, 5.41, 6.97], [-1.86, 3.24, 9.74], [-0.3, 4.41, 12.85], [4.94, 4.16, 16.04], [3.75, 2.16, 6.97], [0.01, 6.48, 9.74], [5.36, 1.4, 12.62], [4.18, 0.28, 16.06], [1.88, 5.41, 6.97], [1.89, 3.24, 9.74], [3.29, 4.48, 12.62], [1.21, 2.88, 16.06], [3.44, 2.44, 28.87], [2.19, 4.61, 28.01], [4.69, 4.61, 27.32], [3.44, 2.44, 26.36], [2.19, 4.61, 25.51], [4.69, 4.61, 24.6], [3.44, 2.44, 23.72], [2.19, 4.61, 22.83], [4.69, 4.6, 21.94], [3.44, 2.44, 21.09], [2.2, 4.63, 20.18], [4.71, 4.59, 19.35], [3.44, 2.44, 18.46], [2.21, 4.64, 17.63], [-0.31, 4.61, 28.87], [2.19, 0.27, 28.01], [4.69, 0.28, 27.32], [-0.31, 4.61, 26.36], [2.19, 0.28, 25.51], [4.69, 0.28, 24.6], [-0.31, 4.61, 23.72], [2.19, 0.28, 22.83], [4.69, 0.28, 21.94], [-0.31, 4.61, 21.09], [2.16, 0.28, 20.18], [4.66, 0.28, 19.35], [-0.31, 4.61, 18.45], [2.16, 0.28, 17.63], [7.19, 0.28, 28.87], [5.94, 2.44, 28.01], [0.94, 2.44, 27.32], [7.19, 0.27, 26.36], [5.94, 2.44, 25.51], [0.94, 2.44, 24.6], [7.19, 0.28, 23.72], [5.94, 2.44, 22.83], [0.94, 2.45, 21.94], [7.19, 0.28, 21.07], [5.95, 2.42, 20.18], [0.96, 2.47, 19.35], [7.19, 0.28, 18.31], [5.96, 2.42, 17.63]], "relaxed_positions_A": [[0.0, 2.16, 6.97], [-3.74, 6.48, 9.74], [1.83, 1.16, 12.67], [7.24, 0.19, 15.18], [-1.87, 5.41, 6.97], [-1.86, 3.24, 9.74], [-0.08, 4.41, 12.74], [5.05, 4.03, 16.1], [3.75, 2.16, 6.97], [0.01, 6.48, 9.74], [5.41, 1.24, 12.65], [4.13, 0.25, 16.12], [1.88, 5.41, 6.97], [1.89, 3.24, 9.74], [3.62, 4.34, 12.62], [1.26, 2.9, 16.13], [3.48, 2.42, 28.97], [2.22, 4.58, 28.11], [4.72, 4.58, 27.42], [3.47, 2.41, 26.46], [2.22, 4.58, 25.61], [4.72, 4.58, 24.7], [3.47, 2.42, 23.82], [2.22, 4.58, 22.93], [4.72, 4.58, 22.05], [3.47, 2.41, 21.19], [2.23, 4.6, 20.29], [4.73, 4.56, 19.44], [3.47, 2.42, 18.58], [2.24, 4.61, 17.73], [-0.27, 4.58, 28.97], [2.22, 0.25, 28.11], [4.72, 0.25, 27.42], [-0.28, 4.58, 26.46], [2.22, 0.25, 25.61], [4.72, 0.25, 24.7], [-0.28, 4.58, 23.82], [2.22, 0.25, 22.93], [4.72, 0.25, 22.05], [-0.28, 4.58, 21.19], [2.2, 0.25, 20.29], [4.7, 0.25, 19.44], [-0.28, 4.58, 18.58], [2.19, 0.24, 17.73], [7.23, 0.25, 28.97], [5.97, 2.41, 28.11], [0.97, 2.42, 27.42], [7.22, 0.25, 26.46], [5.97, 2.42, 25.61], [0.97, 2.42, 24.7], [7.22, 0.25, 23.82], [5.97, 2.42, 22.93], [0.97, 2.42, 22.05], [7.22, 0.25, 21.16], [5.99, 2.39, 20.29], [0.99, 2.43, 19.44], [7.22, 0.24, 18.41], [5.99, 2.38, 17.74]], "largest_force_eV_per_A": 0.079}, "run_times": ["structure search with the learned potential PET-MAD and D3 (58 atoms): 118 s on 16 vCPUs (AMD EPYC).", "r²SCAN+rVV10 relaxation of a slab in our DFT code, 4 runs (42 to 58 atoms): 54 to 503 s each on 16 vCPUs (AMD EPYC).", "r²SCAN+rVV10 single point of a slab in our DFT code, 4 runs (42 to 58 atoms): 39 to 349 s each on 16 vCPUs (AMD EPYC).", "r²SCAN+rVV10 relaxation of a slab in our DFT code (16 atoms): 204 s on 16 vCPUs (AMD EPYC).", "r²SCAN+rVV10 single point of a slab in our DFT code (16 atoms): 56 s on 16 vCPUs (AMD EPYC)."]}